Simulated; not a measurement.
{"series": "Ni adatoms on metals' bcc (110) faces", "what_changes": "the substrate's metal", "about": "These values are gathered from the members' own records, and the series may have further members that aren't given here. A pair of members is compared in the methods that have both. The methods disagree on it if two put it in opposite orders, each by more than any stated margin, and it's otherwise too close to tell if one is within that margin. Signs are counted likewise. A percentage is null where the mean size is within the margin. Agreement between methods doesn't show that they're right.", "quantities": [{"quantity": "barrier for hopping, in the easiest direction, in eV", "methods_and_checks": ["Plane-wave PAW in the DFT code. Sites and paths were searched on a learned potential that was corrected to each member's first method, and were converged in every semilocal one, while any hybrid's values are single points. A barrier for hopping is the highest saddle on the lowest route that was found from the adatom's lowest site to a copy of it, less that site's energy. On flat faces, mostly of metals, r²SCAN+rVV10's barriers have a median error of 26% against 87 measurements, which misses our mark of 20%."], "members": [{"member": "V(110)", "note": "Its own record lists a doubt.", "PBEsol": 0.332, "r²SCAN+rVV10": 0.322, "RPBE": 0.316}, {"member": "Fe(110)", "RPBE": 0.32, "r²SCAN+rVV10": 0.354}, {"member": "Nb(110)", "r²SCAN+rVV10": 0.396, "PBEsol": 0.413, "RPBE": 0.38}, {"member": "Mo(110)", "r²SCAN+rVV10": 0.421, "PBEsol": 0.442, "RPBE": 0.38}, {"member": "Ta(110)", "r²SCAN+rVV10": 0.494, "PBEsol": 0.507, "RPBE": 0.465}, {"member": "W(110)", "r²SCAN+rVV10": 0.491, "PBEsol": 0.505, "RPBE": 0.44}], "agreement": {"margin": 0.02, "RPBE against r²SCAN+rVV10": {"on_each_member's_sign": {"agree": 6, "disagree": 0}, "on_each_pair's_order": {"agree": 12, "disagree": 0, "too_close_to_tell": 3}, "mean_difference": -0.0295, "mean_absolute_difference_as_percent_of_the_mean_size": 7.1, "mean_absolute_difference_in_changes_between_members_as_percent_of_their_mean_size": 23.5}, "PBEsol against r²SCAN+rVV10": {"on_each_member's_sign": {"agree": 5, "disagree": 0}, "on_each_pair's_order": {"agree": 9, "disagree": 0, "too_close_to_tell": 1}, "mean_difference": 0.015, "mean_absolute_difference_as_percent_of_the_mean_size": 3.5, "mean_absolute_difference_in_changes_between_members_as_percent_of_their_mean_size": 5.9}}}, {"quantity": "adsorption energy, in eV", "methods_and_checks": ["Plane-wave PAW in the DFT code. Sites and paths were searched on a learned potential that was corrected to each member's first method, and were converged in every semilocal one, while any hybrid's values are single points. An adsorption energy is from the clean slab and the free atom, and is negative where the atom binds. Against 26 measured adsorption energies of metal atoms, nearly all on metals, r²SCAN+rVV10's median error is 26% (0.53 eV; always guessing the measured median gives 15%), and it binds too strongly in 21. That misses our mark of 10%."], "members": [{"member": "V(110)", "note": "Its own record lists a doubt.", "PBEsol": -5.422, "r²SCAN+rVV10": -4.616, "RPBE": -4.378}, {"member": "Fe(110)", "RPBE": -3.966, "r²SCAN+rVV10": -4.641}, {"member": "Nb(110)", "r²SCAN+rVV10": -4.487, "PBEsol": -5.166, "RPBE": -4.142}, {"member": "Mo(110)", "r²SCAN+rVV10": -4.481, "PBEsol": -5.21, "RPBE": -4.094}, {"member": "Ta(110)", "r²SCAN+rVV10": -4.977, "PBEsol": -5.596, "RPBE": -4.561}, {"member": "W(110)", "r²SCAN+rVV10": -4.768, "PBEsol": -5.461, "RPBE": -4.354}], "agreement": {"margin": 0.02, "all methods": {"on_each_member's_sign": {"agree": 6, "disagree": 0}, "on_each_pair's_order": {"agree": 10, "disagree": 5}}, "RPBE against r²SCAN+rVV10": {"on_each_member's_sign": {"agree": 6, "disagree": 0}, "on_each_pair's_order": {"agree": 10, "disagree": 4, "too_close_to_tell": 1}, "mean_difference": 0.412, "mean_absolute_difference_as_percent_of_the_mean_size": 8.8, "mean_absolute_difference_in_changes_between_members_as_percent_of_their_mean_size": 72.4}, "PBEsol against r²SCAN+rVV10": {"on_each_member's_sign": {"agree": 5, "disagree": 0}, "on_each_pair's_order": {"agree": 9, "disagree": 0, "too_close_to_tell": 1}, "mean_difference": -0.705, "mean_absolute_difference_as_percent_of_the_mean_size": 15.1, "mean_absolute_difference_in_changes_between_members_as_percent_of_their_mean_size": 33.3}}}]}